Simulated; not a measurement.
{"formula": "Mn2Pd4GaSn", "space_group": "R-3m", "property": "optical response and colour of a metal", "method": {"name": "r²SCAN", "program": "dft", "known_error": "In our tests on 21 metals, its reflectance near 633 nm missed the measured one by 4 percentage points in the median, but by 19 to 28 in copper, TiN and AuAl₂, and in an earlier test by 38 in VN."}, "notes": ["The spectrum is that of independent particles, without local fields or spin–orbit coupling. The free electrons' damping isn't calculated, but taken as 0.1 eV. The transitions between bands are smeared by 0.1 eV, and their lifetimes, which would smooth peaks and dips, are left out.", "A reflectance is a flat surface's at normal incidence, and the colour is that of its mirror reflection in daylight. They and ε are means over polarisations. The film is free-standing and has that mean ε, and the sunlight is AM1.5G. The sphere is far smaller than the wavelength, and a value for a range is a mean over photon energy.", "These are the figures of the magnetic order that is given, and can change much with that order. The plasma energy and colour can be far off if the moments are false.", "The lowest plasmon is taken as the first energy at which ε₁ rises through zero with an ε₂ under 2, or under 5 if that zero is sharp. The strongest peak of energy loss can lie far higher. Over 8 eV ε₁ often grazes zero, so the plasmon can be many eV wide, and another zero could have counted. Its energy hasn't been tested against measurement.", "The remaining notes are on the crystal's structure and ground state.", "r²SCAN can give a metal moments that are too large, or that the real one lacks, and can choose the wrong order."], "structure": {"cell": {"a": 4.435, "c": 21.824}, "sites": [["Mn", "6c", 0, 0, 0.2503], ["Pd", "6c", 0, 0, 0.1191], ["Pd", "6c", 0, 0, 0.3714], ["Ga", "3a", 0, 0, 0], ["Sn", "3b", 0, 0, 0.5]], "relaxed_in": "r²SCAN", "starting_structure": "a calculated one, made by putting other elements into a structure from the Materials Project or the Crystallography Open Database and relaxing it with the learned potential PET-OMat"}, "values": {"unscreened_plasma_energy_of_free_electrons_eV": 5.84, "least_unscreened_plasma_energy_over_polarisations_eV": 5.37, "polarisation_of_plasmon_and_onset": "across c", "lowest_plasmon_eV": 13.11, "interband_onset_eV": null, "reflectance_percent": {"450 nm": 37, "550 nm": 42, "633 nm": 54, "650 nm": 57}, "permittivity_at_633_nm": {"ε1": -4.7, "ε2": 7.9}, "interband_ε2": {"0.5 eV": 92, "0.75 eV": 31, "1 eV": 17, "1.25 eV": 8.8, "1.5 eV": 8.3, "2 eV": 7.5, "3 eV": 8.7, "5 eV": 9.1}, "plasmonic_quality_−ε1/ε2_at_633_nm": 0.59, "colour_CIELAB": {"L*": 72, "a*": 9, "b*": 9, "C*": 13}, "sunlight_absorbed_by_an_opaque_piece_percent": 36, "daylight_through_a_10_nm_film_percent": 48, "width_of_hyperbolic_range_eV": 0.0, "absorption_of_a_small_sphere_in_water_um2_per_um3": {"400 to 700 nm": 27, "700 to 1350 nm": 5.9}, "mean_interband_ε2_from_800_to_2500_nm": 24}, "ground_state": {"method": "r²SCAN", "program": "dft", "energy_above_hull_meV_per_atom": 9, "magnetic_order": "ferromagnetic"}, "notes_on_the_results": {"notes": ["The free electrons' plasma energy is 5.84 eV (6.1 across c and 5.4 along c). The plasmon is given for light polarised across c, where the crystal conducts best. That polarisation's ε₁ first rises through zero at 2.39 eV, but with an ε₂ of 7.0 that is too damped to count as a plasmon. The lowest zero that is sharp, or has little loss, is the plasmon at 13.11 eV.", "Up to 8 eV, the mean ε₂ of the transitions between bands has a local peak of 10 at 4.6 eV. For light polarised across c, the ε₂ of the transitions between bands is already over 1 at 0.3 eV, the lowest energy that is looked at, so no onset is given. A clear window, in which it stays under 1 just above the plasmon, is looked for only where the plasmon lies under 5 eV.", "At 633 nm, depending on the polarisation, it reflects 54% across c and 56% along c, a contrast of 2 points.", "Between 0.5 and 5 eV, a small sphere of it in water absorbs with its most prominent peak at 2.24 eV, where its cross-section for each volume is 31 μm² per μm³ and ε is −1.8 + 7.2i. By 5 eV that cross-section has risen further, to 54. The sphere's plasmon needs ε₁ near −3.5 and a small ε₂.", "From 6.35 eV to 6.60 eV, ε₁ is negative for one polarisation and positive for another, and that is the widest of several such stretches. But to count as hyperbolic it has to be larger in size than ε₂ in both, and no such range is 0.05 eV wide. Within that stretch it comes nearest at 6.42 eV, where ε is 0.15 + 5.4i across c and −0.14 + 5.4i along c."]}, "run_times": {"this_property": ["r²SCAN single point with independent-particle optics (8 atoms, 864 k-points, 139 bands, k·p interpolation between the k-points, spin-polarised): 74 s on 16 vCPUs (AMD EPYC)."]}}